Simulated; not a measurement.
{"formula": "Nb2S3", "space_group": "P2_1/m", "property": "electric field gradients and quadrupole couplings", "method": {"name": "r²SCAN", "program": "dft", "known_error": "In our tests on 74 crystals, none a known magnet or with a U, 83 quadrupole couplings lay typically 10% from the measured ones, but small ones can be far off, and in four salts with nearly degenerate d orbitals Fe's Mössbauer splittings were mostly 1.6 to 3 times too large."}, "notes": ["The gradients are for atoms at rest. Vzz is the tensor's principal value of largest size. A coupling is the size of eQVzz/h, for the isotope's tabulated quadrupole moment Q (Stone, IAEA, INDC(NDS)-0833, 2021). A site's number counts its element's sites in the structure's order.", "The gradients are those of the magnetic state, whose order, uneven filling of the orbitals or slight distortion can give a site a gradient or an asymmetry that the structure's symmetry forbids. Where it makes a site's atoms differ, the largest is given. An NQR line leaves out the hyperfine field of that order, which would split it."], "caution": "Some of these results are doubtful; see the notes after them.", "values": {"sites": {"Nb1": {"Vzz_1e21_V_per_m2": -5.64, "asymmetry": 0.48, "Vzz_axis": "towards a neighbouring S", "isotope": "93Nb", "quadrupole_coupling_size_MHz": 43.7, "highest_NQR_line_MHz": 7.14}, "Nb2": {"Vzz_1e21_V_per_m2": -2.76, "asymmetry": 0.64, "Vzz_axis": "at 51° to its shortest bond (to S)", "isotope": "93Nb", "quadrupole_coupling_size_MHz": 21.4, "highest_NQR_line_MHz": 3.44}, "S1": {"Vzz_1e21_V_per_m2": 2.47, "asymmetry": 0.24, "isotope": "33S", "quadrupole_coupling_size_MHz": 4.15, "highest_NQR_line_MHz": 2.09}, "S2": {"Vzz_1e21_V_per_m2": -2.22, "asymmetry": 0.06, "isotope": "33S", "quadrupole_coupling_size_MHz": 3.73, "highest_NQR_line_MHz": 1.87}, "S3": {"Vzz_1e21_V_per_m2": -1.74, "asymmetry": 0.39, "isotope": "33S", "quadrupole_coupling_size_MHz": 2.92, "highest_NQR_line_MHz": 1.5}}}, "structure": {"cell": {"a": 6.225, "b": 3.377, "c": 8.883, "beta": 102.77}, "sites": [["Nb", "2e", 0.1207, 0.25, 0.1362], ["Nb", "2e", 0.3145, 0.25, 0.5077], ["S", "2e", 0.5224, 0.25, 0.3031], ["S", "2e", 0.7377, 0.25, 0.0131], ["S", "2e", 0.9625, 0.25, 0.6565]], "relaxed_in": "r²SCAN", "starting_structure": "a calculated one from the Open Quantum Materials Database"}, "ground_state": {"method": "r²SCAN", "program": "dft", "energy_above_hull_meV_per_atom": 80, "magnetic_order": "ferromagnetic", "kind_of_order_is_decided_in_this_method": false}, "notes_on_the_results": {"notes": ["By Löwdin's projections, Nb1's d orbitals hold 4.12 electrons, and dxy + dx²−y² − (dxz + dyz)/2 − dz² is −0.22, with z along the axis of Vzz; Nb2's d orbitals hold 4.17 electrons, and dxy + dx²−y² − (dxz + dyz)/2 − dz² is −0.10, with z along the axis of Vzz. These counts move charge from anions to cations, so they compare only between sites with like neighbours, and to about 0.03 electron. A positive imbalance makes Vzz more positive, but uneven p orbitals, which aren't counted, often outweigh it.", "At S1, S2 and S3, a coarser mesh of k-points may change the gradient by up to a quarter, or by 0.04 × 10²¹ V/m² where it is small.", "The remaining notes are on the crystal's structure and ground state.", "The crystal lies 80 meV per atom above another structure of this formula, one from our own calculations in space group P6_322.", "The magnetic order is undecided, since the lowest states are too close to rank with confidence. DFT often gives a metal weak moments that the real one lacks, so this one's may not be real."]}, "run_times": {"this_property": ["r²SCAN single point with electric field gradients, 2 runs (10 atoms, spin-polarised): 55 s (1,050 k-points) and 97 s (2,142 k-points) on 16 vCPUs (AMD EPYC).", "r²SCAN single point (10 atoms, 480 k-points, spin-polarised): 37 s on 16 vCPUs (AMD EPYC).", "Together these used 50 vCPU-minutes."]}}